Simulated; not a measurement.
{"formula": "NbO2", "space_group": "P2_1/c", "property": "Seebeck coefficient against doping and temperature", "of": {"carriers": "holes"}, "method": {"name": "Boltzmann equation at a constant relaxation time, on r²SCAN's bands with spin–orbit coupling", "program": "The DFT code and BoltzTraP2 26.3.1", "known_error": "In our tests on 18 doped crystals with gaps under 1 eV in r²SCAN, it missed 76 measured coefficients by 24 μV/K in the median, and nine in ten by under 100."}, "notes": ["BoltzTraP2 interpolated the bands from 439 k-points that symmetry leaves distinct, and misses further points near the edges by about 1 meV.", "The undoped values hang on the gap, and the coefficient above all on the assumption that electrons and holes have the same relaxation time. At 300 K they hold only for a perfect crystal, since a real one's defects can outnumber so few carriers.", "Each mass is that of one parabolic band with as many holes and the same conductivity or Seebeck coefficient. Those are of the holes alone, and count the undoped crystal's own among them.", "The values without an axis are for grains of all orientations side by side. In so low a symmetry the axes are the conductivity's principal ones, which are found anew at each doping and temperature.", "While one sign of carrier conducts, the coefficient depends on how the relaxation time changes with energy, and not on its length. The second set of values has scattering in proportion to the density of states, which in doped crystals missed measurements by more, nearly always falling short, and sometimes had the wrong sign.", "Doping only moves the Fermi level in the static crystal's bands, which is crude at 10²¹ per cm³. Phonon drag and polarons are left out, and whether the crystal can be so doped or so heated isn't calculated."], "caution": "Some of these results are doubtful; see the notes after them.", "values": {"net_doping_per_cm3": [1e+18, 1e+19, 1e+20, 1e+21], "seebeck_coefficient_microvolt_per_K": {"300 K": [622, 429, 238, 93], "600 K": [-257, 108, 335, 169], "900 K": [-238, -213, 98, 211]}, "seebeck_coefficient_with_scattering_by_density_of_states_microvolt_per_K": {"300 K": [544, 363, 176, 38], "600 K": [-355, -194, 237, 89], "900 K": [-266, -264, -139, 120]}, "seebeck_coefficient_by_axis_microvolt_per_K": {"best conducting": {"300 K": [621, 425, 234, 88], "600 K": [-407, 367, 331, 157], "900 K": [-318, -309, 269, 198]}, "second": {"300 K": [626, 438, 248, 97], "600 K": [-363, -168, 336, 177], "900 K": [-306, -294, -72, 239]}, "third": {"300 K": [621, 438, 248, 105], "600 K": [74, -75, 347, 202], "900 K": [-19, 24, -30, 221]}}, "conductivity_over_relaxation_time_1e18_per_ohm_m_s": {"300 K": [0.012, 0.12, 1.2, 9.8], "600 K": [0.2, 0.18, 0.95, 8.3], "900 K": [1.5, 1.4, 1.2, 6.8]}, "conductivity_over_relaxation_time_by_axis_1e18_per_ohm_m_s": {"best conducting": {"300 K": [0.025, 0.25, 2.4, 19], "600 K": [0.24, 0.25, 1.8, 16], "900 K": [1.9, 1.7, 1.7, 12]}, "second": {"300 K": [0.0062, 0.061, 0.6, 5.6], "600 K": [0.19, 0.15, 0.53, 4.8], "900 K": [1.5, 1.4, 1.1, 4.2]}, "third": {"300 K": [0.0052, 0.051, 0.51, 4.7], "600 K": [0.17, 0.13, 0.48, 4.5], "900 K": [1.2, 1.2, 0.94, 4.1]}}, "undoped_seebeck_coefficient_microvolt_per_K": {"300 K": -432, "600 K": -288, "900 K": -240}, "undoped_seebeck_coefficient_with_scattering_by_density_of_states_microvolt_per_K": {"300 K": -631, "600 K": -359, "900 K": -266}, "undoped_seebeck_coefficient_by_axis_microvolt_per_K": {"best conducting": {"300 K": -694, "600 K": -418, "900 K": -319}, "second": {"300 K": -577, "600 K": -385, "900 K": -308}, "third": {"300 K": 109, "600 K": 29, "900 K": -23}}, "undoped_conductivity_over_relaxation_time_1e18_per_ohm_m_s": {"300 K": 0.0014, "600 K": 0.22, "900 K": 1.5}, "undoped_conductivity_over_relaxation_time_by_axis_1e18_per_ohm_m_s": {"best conducting": {"300 K": 0.0017, "600 K": 0.26, "900 K": 1.9}, "second": {"300 K": 0.0013, "600 K": 0.21, "900 K": 1.5}, "third": {"300 K": 0.0012, "600 K": 0.17, "900 K": 1.2}}, "undoped_carriers_of_each_sign_per_cm3": {"300 K": 2.6e+16, "600 K": 4.5e+18, "900 K": 3.7e+19}, "fermi_level_below_the_valence_band_top_eV": {"300 K": [-0.12, -0.06, 0.0, 0.11], "600 K": [-0.23, -0.19, -0.07, 0.07], "900 K": [-0.25, -0.24, -0.17, 0.02]}, "conductivity_mass_in_electron_masses": {"300 K": [2.3, 2.3, 2.4, 2.9], "600 K": [2.9, 2.9, 3.0, 3.4], "900 K": [3.8, 3.8, 3.8, 4.2]}, "seebeck_mass_in_electron_masses": {"300 K": [2.8, 2.8, 2.9, 3.3], "600 K": [3.3, 3.3, 3.3, 3.6], "900 K": [3.6, 3.6, 3.6, 3.7]}, "highest_power_factor_over_relaxation_time_1e10_W_per_m_K2_s": {"300 K": 8.6, "600 K": 24, "900 K": 30}, "doping_at_that_power_factor_per_cm3": {"300 K": 5e+20, "600 K": 1e+21, "900 K": 1e+21}, "seebeck_coefficient_at_that_power_factor_microvolt_per_K": {"300 K": 127, "600 K": 169, "900 K": 211}, "gap_of_these_bands_eV": 0.39}, "structure": {"cell": {"a": 5.692, "b": 4.845, "c": 5.7, "beta": 116.53}, "sites": [["Nb", "4e", 0.2309, 0.0227, 0.2156], ["O", "4e", 0.1242, 0.7281, 0.404], ["O", "4e", 0.4045, 0.1997, 0.6083]], "relaxed_in": "r²SCAN", "starting_structure": "a calculated one from the Open Quantum Materials Database"}, "ground_state": {"method": "r²SCAN", "program": "dft", "energy_above_hull_meV_per_atom": 0, "magnetic_order": "none"}, "notes_on_the_results": {"notes": ["The undoped crystal's own electrons and holes change the coefficient by 10 μV/K or more up to 10¹⁹ per cm³ at 600 K and up to 10²⁰ at 900 K, and the second set's often at heavier doping and lower temperature too. Those values, of which some even have their sign reversed, hang on the gap, and on giving electrons and holes the same relaxation time. r²SCAN usually makes a gap too narrow. HSE06 gives these bands a gap of 1.16 eV.", "The bands have a gap of 0.39 eV, against a gap of 0.41 eV without spin–orbit coupling.", "Within 0.3 eV of their top, the valence bands have maxima at the zone-boundary point k = (0.5, 0, 0) (one valley), at a point near k = (0.17, 0.5, 0.17) (2 valleys, 0.22 eV lower) and at a point near k = (0.33, 0, −0.6) (2 valleys, 0.24 eV lower). Here k is in the reciprocal axes of the conventional cell. Valleys with a barrier of under 15 meV between them count as one.", "The highest power factor is sought among the dopings of 10¹⁷ to 10²¹ per cm³ that give the coefficient the carriers' own sign, and leave the Fermi level within 0.5 eV of the gap. At 600 and 900 K it is still rising at one of those limits.", "The remaining notes are on the crystal's structure and ground state.", "In r²SCAN, a gap as narrow as this crystal's is often half the real one, or less."]}, "run_times": {"this_property": ["r²SCAN+SOC single point with band energies, 3 runs (12 atoms, 120 k-points): from 10 s (bands at 86 k-points) to 31 s (bands at 259 k-points) on 16 vCPUs (AMD EPYC), summing to 59 s.", "BoltzTraP2, band interpolation and Boltzmann transport (12 atoms, 6 bands, 439 irreducible k-points): 5 s on 4 vCPUs (Intel Xeon).", "BoltzTraP2, band interpolation and search for valleys (12 atoms, 6 bands, 439 irreducible k-points): 3 s on 4 vCPUs (Intel Xeon).", "Together these used 16 vCPU-minutes."]}}